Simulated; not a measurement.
{"material": "amorphous BeO on InAs", "family": "amorphous insulators on silicon, germanium and other cubic channels", "design": {"channel": "InAs", "host": "Be", "guest": null, "share": 0.1, "nitrogen": 0}, "what": "one periodic stack of amorphous BeO and InAs(001), with two interfaces", "formula": "Be113In48As40O125", "method": "A stack is periodic, with two abrupt interfaces on InAs(001), and has no native oxide, interlayer, hydrogen or fixed charge. Both of the channel's faces end in In. The insulator has just enough extra anions to take the electrons of the faces' cut bonds. The insulator was melted and quenched between the faces by the learned potential PET-MAD, with every mass set to 25 u, under restraints that keep the channel whole, its back bonds free of anions, the anions apart and the film unpolarised. Then r²SCAN relaxed it for up to about eight steps at one k-point, with the channel's inner planes held, and lined up the two sides by the potentials at their atoms. The insulator's edges are medians over 6 cells of the glass alone, which PET-MAD quenched and r²SCAN relaxed. They are from PBE0 with 1/ε∞ of exact exchange, in one snapshot of PET-MAD's zero-point and 300 K vibrations. The channel's edges are HSE06's at r²SCAN's lattice, with the valence edge raised as spin–orbit coupling raises r²SCAN's. The code is our DFT code, but for the channel's lattice and spin–orbit shift and the glass's ε∞, which are VASP's.", "check_against_measurements": {"summary": "This method failed its check, against internal photoemission from one group on 12 channels and photoemission from seven groups on silicon. Between channels, a change in the insulator's conduction edge over the channel's valence edge was 0.68 eV off (root mean square), where 0.5 was allowed and predicting no change gives 0.70. A change of insulator was 0.69 eV off for electrons, against 0.64, and 0.87 for holes, against 0.92. Without silica, both were about twice as far off as predicting no change. Against internal photoemission, the conduction edges of insulators other than silica lay 0.5 eV too low on silicon, on average, and 0.5 eV too high on germanium. Barriers for holes were 0.7 eV too high on average, and Al₂O₃'s and HfO₂'s on silicon 0.9 to 2.3 eV too high. Nine of the alloy channels weren't compared, SiGe among them. The channel's gap, which the barrier for electrons subtracts, is unchecked, as are the density, the permittivity and the bonds.", "properties": {}}, "caveats": ["The potential feels no long-range field, and it sets where the ions near the interface end up, and so the interface's dipole. Melting eight pairs again in r²SCAN moved their mean barriers by up to 0.7 eV, and the standard errors leave that out.", "A stack has a gap if r²SCAN gives it over 0.3 eV at its one k-point. The others are averaged in, and the mean is unsound if they are the majority.", "By our own rule, a cell is partly crystallised if its cations' strongest Bragg peak is over half a perfect crystal's. Glassy ones have 0.15 to 0.4 of it, and some lie between.", "The hybrid's gaps of these glasses can miss those of real films by about 2 eV either way. Silica's is 9.9 eV against a measured 8.9 (Afanas'ev and Stesmans, 2000)."], "this_stack": {"electron_barrier_ev": 4.25, "hole_barrier_ev": 3.849, "r2scan_gap_at_one_k_point_ev": 1.266}, "mean_of_all_stacks": {"electron_barrier_ev": 4.703, "hole_barrier_ev": 3.396, "percent_with_a_gap": 100.0}, "partly_crystallised": false, "strongest_bragg_peak_of_the_cations": 0.117, "mean_atom_of_the_channel_faces": {"bonds_to_insulator_anions": 2.375, "bonds_to_insulator_cations": 0.188, "bonds_along_the_face": 0.0, "share_with_under_four_bonds": 0.0}, "largest_force_left_ev_angstrom": 0.238, "quench_ps": 15.0, "structure_from_learned_potential": {"lattice_angstrom": [[12.219, 0.0, 0.0], [0.0, 12.219, 0.0], [0.0, 0.0, 31.856]], "sites_fractional": [["In", 0.9929, 0.9949, 0.4642], ["In", 0.2246, 0.2022, 0.471], ["In", 0.0507, 0.4891, 0.5012], ["In", 0.2311, 0.7406, 0.4753], ["In", 0.4988, 0.0202, 0.4917], ["In", 0.7334, 0.2325, 0.4734], ["In", 0.4787, 0.4989, 0.4796], ["In", 0.7778, 0.7786, 0.4762], ["As", 0.1257, 0.3721, 0.4354], ["As", 0.3812, 0.1119, 0.4296], ["As", 0.1218, 0.8649, 0.4245], ["As", 0.3736, 0.6299, 0.4301], ["As", 0.6198, 0.3821, 0.4333], ["As", 0.8678, 0.1308, 0.4243], ["As", 0.6241, 0.8875, 0.4346], ["As", 0.8896, 0.614, 0.442], ["In", 0.0019, 0.257, 0.3825], ["In", 0.2509, 0.9964, 0.3815], ["In", 0.9886, 0.7359, 0.3833], ["In", 0.2487, 0.4987, 0.3839], ["In", 0.5005, 0.2515, 0.3841], ["In", 0.7431, 0.995, 0.3815], ["In", 0.5083, 0.7574, 0.3849], ["In", 0.7554, 0.5058, 0.3871], ["As", 0.125, 0.125, 0.3356], ["As", 0.375, 0.375, 0.3356], ["As", 0.125, 0.625, 0.3356], ["As", 0.375, 0.875, 0.3356], ["As", 0.625, 0.125, 0.3356], ["As", 0.875, 0.375, 0.3356], ["As", 0.625, 0.625, 0.3356], ["As", 0.875, 0.875, 0.3356], ["In", 0.0, 0.0, 0.2877], ["In", 0.25, 0.25, 0.2877], ["In", 0.0, 0.5, 0.2877], ["In", 0.25, 0.75, 0.2877], ["In", 0.5, 0.0, 0.2877], ["In", 0.75, 0.25, 0.2877], ["In", 0.5, 0.5, 0.2877], ["In", 0.75, 0.75, 0.2877], ["As", 0.125, 0.375, 0.2397], ["As", 0.375, 0.125, 0.2397], ["As", 0.125, 0.875, 0.2397], ["As", 0.375, 0.625, 0.2397], ["As", 0.625, 0.375, 0.2397], ["As", 0.875, 0.125, 0.2397], ["As", 0.625, 0.875, 0.2397], ["As", 0.875, 0.625, 0.2397], ["In", 0.0, 0.25, 0.1918], ["In", 0.25, 0.0, 0.1918], ["In", 0.0, 0.75, 0.1918], ["In", 0.25, 0.5, 0.1918], ["In", 0.5, 0.25, 0.1918], ["In", 0.75, 0.0, 0.1918], ["In", 0.5, 0.75, 0.1918], ["In", 0.75, 0.5, 0.1918], ["As", 0.125, 0.125, 0.1438], ["As", 0.375, 0.375, 0.1438], ["As", 0.125, 0.625, 0.1438], ["As", 0.375, 0.875, 0.1438], ["As", 0.625, 0.125, 0.1438], ["As", 0.875, 0.375, 0.1438], ["As", 0.625, 0.625, 0.1438], ["As", 0.875, 0.875, 0.1438], ["In", 0.0092, 0.997, 0.0959], ["In", 0.2511, 0.2479, 0.0961], ["In", 0.0133, 0.4872, 0.0973], ["In", 0.2533, 0.7485, 0.0974], ["In", 0.5034, 0.0003, 0.0942], ["In", 0.7622, 0.2381, 0.0963], ["In", 0.5035, 0.497, 0.0968], ["In", 0.7469, 0.7524, 0.0982], ["As", 0.1412, 0.3751, 0.0446], ["As", 0.3887, 0.1415, 0.0462], ["As", 0.154, 0.8897, 0.0494], ["As", 0.3924, 0.6398, 0.0505], ["As", 0.624, 0.3563, 0.0529], ["As", 0.9002, 0.1292, 0.0457], ["As", 0.6331, 0.8746, 0.047], ["As", 0.883, 0.6234, 0.0587], ["In", 0.0371, 0.2376, 0.9924], ["In", 0.2994, 0.0035, 0.9958], ["In", 0.0083, 0.7589, 0.0191], ["In", 0.3022, 0.4901, 0.0057], ["In", 0.5061, 0.2681, 0.9902], ["In", 0.7819, 0.9886, 0.0032], ["In", 0.5119, 0.759, 0.9934], ["In", 0.7435, 0.5042, 0.0193], ["Be", 0.2948, 0.9196, 0.8033], ["O", 0.5067, 0.7408, 0.8617], ["Be", 0.8932, 0.9078, 0.6268], ["O", 0.4171, 0.7098, 0.9395], ["O", 0.2142, 0.5231, 0.952], ["Be", 0.1917, 0.302, 0.921], ["O", 0.7325, 0.7564, 0.6167], ["Be", 0.2349, 0.557, 0.5459], ["Be", 0.2918, 0.3847, 0.7874], ["O", 0.9873, 0.7955, 0.9142], ["Be", 0.4726, 0.8266, 0.6132], ["O", 0.8975, 0.6565, 0.7778], ["Be", 0.8062, 0.3486, 0.9336], ["O", 0.8587, 0.8985, 0.5811], ["O", 0.3662, 0.4115, 0.83], ["O", 0.6313, 0.4208, 0.7022], ["Be", 0.7759, 0.0626, 0.8101], ["Be", 0.6441, 0.1944, 0.5479], ["O", 0.3436, 0.7112, 0.7366], ["Be", 0.4578, 0.418, 0.6402], ["O", 0.1634, 0.614, 0.5109], ["Be", 0.1182, 0.7508, 0.8026], ["Be", 0.2769, 0.4613, 0.7038], ["O", 0.2204, 0.0288, 0.6666], ["Be", 0.0235, 0.1549, 0.5279], ["O", 0.627, 0.6534, 0.7984], ["Be", 0.0926, 0.5618, 0.9552], ["Be", 0.6694, 0.5946, 0.5356], ["Be", 0.5007, 0.4353, 0.5589], ["O", 0.086, 0.6819, 0.9701], ["O", 0.6206, 0.7576, 0.9351], ["O", 0.9544, 0.4293, 0.803], ["Be", 0.7628, 0.3639, 0.7057], ["O", 0.6221, 0.6007, 0.9879], ["Be", 0.3067, 0.7529, 0.5633], ["O", 0.8159, 0.8046, 0.7235], ["Be", 0.7199, 0.1296, 0.6904], ["O", 0.3595, 0.1923, 0.8649], ["O", 0.1799, 0.2108, 0.9556], ["Be", 0.6347, 0.6766, 0.6244], ["Be", 0.04, 0.928, 0.7424], ["O", 0.2702, 0.826, 0.5274], ["Be", 0.3185, 0.1291, 0.7681], ["O", 0.4138, 0.8597, 0.7935], ["Be", 0.7178, 0.1608, 0.9472], ["O", 0.4428, 0.1043, 0.7587], ["O", 0.1895, 0.4323, 0.5489], ["Be", 0.267, 0.1125, 0.8522], ["Be", 0.6609, 0.5407, 0.8168], ["Be", 0.5933, 0.8253, 0.538], ["Be", 0.36, 0.3234, 0.8706], ["Be", 0.607, 0.2668, 0.8959], ["O", 0.0684, 0.2224, 0.8106], ["Be", 0.2531, 0.2528, 0.7187], ["Be", 0.8816, 0.9685, 0.542], ["O", 0.9185, 0.0903, 0.5417], ["Be", 0.9293, 0.7794, 0.6995], ["O", 0.5707, 0.5627, 0.9174], ["Be", 0.1299, 0.5791, 0.6547], ["O", 0.0918, 0.3297, 0.892], ["O", 0.5455, 0.9607, 0.8382], ["O", 0.0979, 0.1055, 0.4944], ["Be", 0.8682, 0.5169, 0.9334], ["Be", 0.5265, 0.1221, 0.7233], ["O", 0.9353, 0.7946, 0.6464], ["O", 0.8973, 0.8616, 0.9901], ["O", 0.5147, 0.3002, 0.6426], ["Be", 0.1326, 0.0973, 0.7852], ["O", 0.03, 0.8045, 0.7328], ["Be", 0.971, 0.9341, 0.8126], ["Be", 0.9511, 0.1804, 0.8245], ["Be", 0.9341, 0.5277, 0.6813], ["O", 0.39, 0.6338, 0.8065], ["O", 0.5816, 0.1577, 0.8693], ["O", 0.6496, 0.096, 0.9802], ["Be", 0.9746, 0.839, 0.8697], ["Be", 0.4299, 0.2812, 0.6831], ["Be", 0.9407, 0.1055, 0.6192], ["O", 0.452, 0.9421, 0.9701], ["O", 0.9198, 0.6, 0.8504], ["O", 0.9875, 0.478, 0.5667], ["Be", 0.2906, 0.358, 0.5375], ["O", 0.8823, 0.9035, 0.4998], ["O", 0.4552, 0.4344, 0.9771], ["Be", 0.986, 0.3832, 0.9139], ["Be", 0.4605, 0.9234, 0.9213], ["Be", 0.4601, 0.2438, 0.7638], ["O", 0.5517, 0.548, 0.5361], ["Be", 0.2911, 0.1249, 0.6502], ["Be", 0.4986, 0.3846, 0.83], ["Be", 0.7168, 0.3793, 0.5601], ["Be", 0.1512, 0.0604, 0.7048], ["Be", 0.08, 0.2236, 0.8656], ["Be", 0.7424, 0.8485, 0.5838], ["O", 0.7458, 0.0038, 0.858], ["O", 0.5848, 0.9665, 0.9158], ["O", 0.2701, 0.1506, 0.6037], ["O", 0.329, 0.2746, 0.7632], ["Be", 0.3108, 0.1347, 0.5581], ["O", 0.6093, 0.0612, 0.6942], ["Be", 0.0588, 0.7742, 0.6279], ["Be", 0.5508, 0.4761, 0.8851], ["O", 0.4781, 0.1548, 0.94], ["Be", 0.1792, 0.523, 0.7751], ["O", 0.8161, 0.1015, 0.9297], ["O", 0.8332, 0.9322, 0.7944], ["O", 0.5297, 0.9338, 0.6314], ["Be", 0.9159, 0.047, 0.6939], ["O", 0.3329, 0.2048, 0.6825], ["Be", 0.546, 0.047, 0.9569], ["O", 0.0084, 0.2722, 0.5442], ["Be", 0.5187, 0.6545, 0.826], ["Be", 0.8599, 0.4772, 0.8504], ["Be", 0.0623, 0.353, 0.8036], ["O", 0.6788, 0.7256, 0.528], ["Be", 0.5099, 0.8758, 0.758], ["O", 0.0403, 0.4848, 0.6559], ["O", 0.6716, 0.5683, 0.6442], ["Be", 0.443, 0.6063, 0.5881], ["O", 0.1552, 0.1142, 0.8762], ["Be", 0.6682, 0.8679, 0.924], ["O", 0.9399, 0.6388, 0.7048], ["Be", 0.3117, 0.6871, 0.9129], ["O", 0.886, 0.0168, 0.6484], ["Be", 0.8328, 0.4014, 0.7859], ["O", 0.7246, 0.2564, 0.6715], ["Be", 0.5188, 0.6991, 0.9079], ["O", 0.9268, 0.2815, 0.9444], ["Be", 0.3892, 0.5927, 0.7577], ["Be", 0.5901, 0.003, 0.5956], ["O", 0.5046, 0.5648, 0.7393], ["Be", 0.8558, 0.491, 0.5734], ["O", 0.0125, 0.7966, 0.824], ["Be", 0.904, 0.7163, 0.8213], ["O", 0.1134, 0.3126, 0.6163], ["O", 0.8635, 0.415, 0.8922], ["Be", 0.6779, 0.6378, 0.9404], ["O", 0.5907, 0.3303, 0.5654], ["Be", 0.2754, 0.486, 0.9126], ["O", 0.8256, 0.1125, 0.7169], ["O", 0.3717, 0.0358, 0.5395], ["O", 0.8104, 0.3231, 0.7484], ["Be", 0.3584, 0.5434, 0.8407], ["O", 0.2642, 0.0506, 0.8073], ["O", 0.2272, 0.8102, 0.8014], ["O", 0.5193, 0.3529, 0.8828], ["O", 0.1664, 0.4136, 0.7969], ["Be", 0.7912, 0.8929, 0.8385], ["O", 0.4816, 0.8636, 0.5218], ["O", 0.9602, 0.9635, 0.8626], ["O", 0.2964, 0.3642, 0.9084], ["O", 0.0559, 0.9926, 0.7845], ["O", 0.0234, 0.0772, 0.9345], ["O", 0.0666, 0.0936, 0.6143], ["Be", 0.3378, 0.7498, 0.7871], ["Be", 0.1169, 0.3736, 0.6584], ["O", 0.0955, 0.6226, 0.7821], ["O", 0.1924, 0.3593, 0.6977], ["O", 0.7149, 0.6111, 0.7267], ["Be", 0.5134, 0.4655, 0.7124], ["O", 0.6149, 0.1399, 0.5049], ["Be", 0.0258, 0.0591, 0.8847], ["Be", 0.277, 0.6826, 0.6952], ["O", 0.9585, 0.1714, 0.8717], ["O", 0.2311, 0.5742, 0.6813], ["O", 0.6325, 0.8952, 0.7671], ["O", 0.7849, 0.397, 0.6046], ["Be", 0.5465, 0.9554, 0.6786], ["Be", 0.4665, 0.8619, 0.847], ["O", 0.7581, 0.5032, 0.5419], ["O", 0.7889, 0.8955, 0.9251], ["Be", 0.3824, 0.808, 0.7054], ["O", 0.8744, 0.5873, 0.6151], ["O", 0.9978, 0.4966, 0.9395], ["Be", 0.004, 0.6815, 0.7477], ["O", 0.7953, 0.4472, 0.9641], ["O", 0.0873, 0.6536, 0.6191], ["O", 0.2159, 0.7749, 0.9121], ["O", 0.1949, 0.1331, 0.7412], ["O", 0.4558, 0.4851, 0.6024], ["O", 0.5241, 0.2496, 0.717], ["Be", 0.3673, 0.9071, 0.5429], ["Be", 0.7986, 0.2863, 0.6298], ["O", 0.5494, 0.5098, 0.8387], ["Be", 0.1471, 0.1922, 0.6078], ["Be", 0.6043, 0.3043, 0.6822], ["O", 0.1371, 0.8708, 0.6226], ["O", 0.2754, 0.2348, 0.5312], ["Be", 0.2622, 0.8464, 0.6307], ["O", 0.7681, 0.2624, 0.5386], ["O", 0.8747, 0.2076, 0.6093], ["O", 0.6006, 0.1324, 0.5898], ["O", 0.295, 0.5007, 0.7533], ["Be", 0.0022, 0.5567, 0.6086], ["Be", 0.1007, 0.7556, 0.9315], ["Be", 0.5614, 0.2486, 0.6023], ["Be", 0.8847, 0.2163, 0.5595], ["Be", 0.8509, 0.6756, 0.8831], ["O", 0.2276, 0.9894, 0.9382], ["Be", 0.8306, 0.1971, 0.7537], ["O", 0.8238, 0.4619, 0.681], ["Be", 0.6131, 0.6203, 0.7529], ["Be", 0.8942, 0.8427, 0.9432], ["O", 0.7992, 0.6276, 0.922], ["O", 0.8272, 0.7796, 0.8543], ["O", 0.3256, 0.6302, 0.5671], ["O", 0.3168, 0.5789, 0.8838], ["Be", 0.9713, 0.5632, 0.804], ["O", 0.4091, 0.4219, 0.6866], ["Be", 0.4592, 0.1619, 0.8916], ["O", 0.3528, 0.8441, 0.595], ["Be", 0.6147, 0.0228, 0.8707], ["O", 0.4798, 0.8813, 0.7108], ["Be", 0.152, 0.0967, 0.9307], ["Be", 0.6024, 0.9897, 0.7977], ["Be", 0.0722, 0.3622, 0.5722], ["Be", 0.778, 0.5021, 0.6341], ["O", 0.6584, 0.1016, 0.7938], ["O", 0.0338, 0.0125, 0.7059], ["O", 0.6476, 0.9162, 0.5659], ["Be", 0.131, 0.9955, 0.6335], ["Be", 0.8199, 0.6754, 0.7364], ["O", 0.5164, 0.7065, 0.608], ["Be", 0.699, 0.5318, 0.6903], ["O", 0.5327, 0.2869, 0.8016], ["Be", 0.845, 0.7089, 0.6264], ["O", 0.6927, 0.2765, 0.9302], ["O", 0.8575, 0.1548, 0.7977], ["Be", 0.2686, 0.891, 0.9105], ["Be", 0.5388, 0.5244, 0.9636], ["O", 0.3006, 0.7875, 0.6702], ["O", 0.7599, 0.4652, 0.8173], ["Be", 0.8128, 0.0032, 0.9003], ["Be", 0.9273, 0.1639, 0.922], ["Be", 0.7586, 0.876, 0.7571], ["Be", 0.5907, 0.1855, 0.8192], ["O", 0.4007, 0.4087, 0.5257], ["O", 0.3786, 0.9083, 0.8855]]}, "structure_after_r2scan": {"lattice_angstrom": [[12.219, 0.0, 0.0], [0.0, 12.219, 0.0], [0.0, 0.0, 31.856]], "sites_fractional": [["In", 0.989, 0.9934, 0.4624], ["In", 0.2062, 0.2031, 0.4708], ["In", 0.0327, 0.5018, 0.498], ["In", 0.2288, 0.7436, 0.4774], ["In", 0.4839, 0.0191, 0.4901], ["In", 0.722, 0.2322, 0.4714], ["In", 0.4699, 0.5006, 0.4783], ["In", 0.7692, 0.7814, 0.4759], ["As", 0.1169, 0.3766, 0.4354], ["As", 0.3697, 0.1167, 0.43], ["As", 0.1207, 0.8652, 0.4245], ["As", 0.3673, 0.6344, 0.4298], ["As", 0.6115, 0.3829, 0.4324], ["As", 0.8639, 0.1327, 0.4244], ["As", 0.6167, 0.8876, 0.434], ["As", 0.8824, 0.6163, 0.4425], ["In", 0.0008, 0.2564, 0.3825], ["In", 0.2491, 0.9955, 0.3812], ["In", 0.988, 0.7354, 0.3836], ["In", 0.2468, 0.4975, 0.3845], ["In", 0.4961, 0.2483, 0.3836], ["In", 0.7418, 0.9937, 0.3819], ["In", 0.5058, 0.7555, 0.3844], ["In", 0.7525, 0.5031, 0.3868], ["As", 0.125, 0.125, 0.3356], ["As", 0.375, 0.375, 0.3356], ["As", 0.125, 0.625, 0.3356], ["As", 0.375, 0.875, 0.3356], ["As", 0.625, 0.125, 0.3356], ["As", 0.875, 0.375, 0.3356], ["As", 0.625, 0.625, 0.3356], ["As", 0.875, 0.875, 0.3356], ["In", 0.0, 0.0, 0.2877], ["In", 0.25, 0.25, 0.2877], ["In", 0.0, 0.5, 0.2877], ["In", 0.25, 0.75, 0.2877], ["In", 0.5, 0.0, 0.2877], ["In", 0.75, 0.25, 0.2877], ["In", 0.5, 0.5, 0.2877], ["In", 0.75, 0.75, 0.2877], ["As", 0.125, 0.375, 0.2397], ["As", 0.375, 0.125, 0.2397], ["As", 0.125, 0.875, 0.2397], ["As", 0.375, 0.625, 0.2397], ["As", 0.625, 0.375, 0.2397], ["As", 0.875, 0.125, 0.2397], ["As", 0.625, 0.875, 0.2397], ["As", 0.875, 0.625, 0.2397], ["In", 0.0, 0.25, 0.1918], ["In", 0.25, 0.0, 0.1918], ["In", 0.0, 0.75, 0.1918], ["In", 0.25, 0.5, 0.1918], ["In", 0.5, 0.25, 0.1918], ["In", 0.75, 0.0, 0.1918], ["In", 0.5, 0.75, 0.1918], ["In", 0.75, 0.5, 0.1918], ["As", 0.125, 0.125, 0.1438], ["As", 0.375, 0.375, 0.1438], ["As", 0.125, 0.625, 0.1438], ["As", 0.375, 0.875, 0.1438], ["As", 0.625, 0.125, 0.1438], ["As", 0.875, 0.375, 0.1438], ["As", 0.625, 0.625, 0.1438], ["As", 0.875, 0.875, 0.1438], ["In", 0.0078, 0.9969, 0.0954], ["In", 0.2488, 0.2492, 0.0955], ["In", 0.0093, 0.4908, 0.0967], ["In", 0.2503, 0.7511, 0.0966], ["In", 0.5033, 0.9994, 0.0926], ["In", 0.7582, 0.2418, 0.0957], ["In", 0.5013, 0.4984, 0.0963], ["In", 0.745, 0.7538, 0.0964], ["As", 0.1337, 0.3737, 0.0442], ["As", 0.379, 0.135, 0.0454], ["As", 0.1468, 0.887, 0.047], ["As", 0.3835, 0.6348, 0.0495], ["As", 0.6128, 0.3509, 0.0523], ["As", 0.8917, 0.1259, 0.0461], ["As", 0.6276, 0.8717, 0.0432], ["As", 0.8741, 0.6182, 0.0559], ["In", 0.0245, 0.2352, 0.9934], ["In", 0.2847, 0.004, 0.9922], ["In", 0.001, 0.7541, 0.0174], ["In", 0.2937, 0.4843, 0.0038], ["In", 0.4954, 0.2535, 0.9892], ["In", 0.779, 0.9867, 0.0005], ["In", 0.497, 0.7503, 0.9921], ["In", 0.7311, 0.4983, 0.0176], ["Be", 0.2865, 0.8969, 0.8084], ["O", 0.4885, 0.7223, 0.8609], ["Be", 0.8678, 0.8987, 0.6218], ["O", 0.4017, 0.6891, 0.9394], ["O", 0.1974, 0.507, 0.951], ["Be", 0.1745, 0.2867, 0.922], ["O", 0.7066, 0.75, 0.6149], ["Be", 0.2137, 0.5633, 0.5471], ["Be", 0.2688, 0.3763, 0.7835], ["O", 0.9834, 0.7943, 0.9123], ["Be", 0.4492, 0.8322, 0.6152], ["O", 0.8781, 0.6558, 0.7755], ["Be", 0.7892, 0.3394, 0.9313], ["O", 0.8377, 0.8787, 0.5761], ["O", 0.3436, 0.3959, 0.8269], ["O", 0.6112, 0.4128, 0.6999], ["Be", 0.7619, 0.0561, 0.8087], ["Be", 0.6482, 0.1695, 0.5453], ["O", 0.3265, 0.7048, 0.7351], ["Be", 0.4388, 0.4153, 0.6373], ["O", 0.1485, 0.6205, 0.5106], ["Be", 0.1026, 0.7362, 0.8014], ["Be", 0.2591, 0.4651, 0.6993], ["O", 0.2146, 0.0091, 0.6568], ["Be", 0.0077, 0.1485, 0.5308], ["O", 0.6064, 0.6391, 0.7969], ["Be", 0.0775, 0.5519, 0.955], ["Be", 0.656, 0.5998, 0.5349], ["Be", 0.4828, 0.45, 0.5582], ["O", 0.0776, 0.6737, 0.9686], ["O", 0.6022, 0.7479, 0.9332], ["O", 0.9314, 0.4325, 0.7971], ["Be", 0.7441, 0.356, 0.7033], ["O", 0.6081, 0.5922, 0.9861], ["Be", 0.2759, 0.7645, 0.5687], ["O", 0.7978, 0.7985, 0.7207], ["Be", 0.711, 0.1239, 0.6871], ["O", 0.338, 0.1795, 0.8607], ["O", 0.1638, 0.194, 0.9565], ["Be", 0.6084, 0.6734, 0.6252], ["Be", 0.021, 0.9138, 0.7335], ["O", 0.2494, 0.8332, 0.5299], ["Be", 0.3067, 0.116, 0.7581], ["O", 0.4027, 0.8441, 0.7933], ["Be", 0.6983, 0.1563, 0.949], ["O", 0.4306, 0.0978, 0.7565], ["O", 0.1701, 0.4367, 0.5471], ["Be", 0.2418, 0.0992, 0.8515], ["Be", 0.6386, 0.5265, 0.8152], ["Be", 0.5737, 0.8311, 0.5354], ["Be", 0.326, 0.3079, 0.8655], ["Be", 0.593, 0.2536, 0.8918], ["O", 0.0325, 0.2426, 0.8166], ["Be", 0.2486, 0.2704, 0.7103], ["Be", 0.8691, 0.9596, 0.5414], ["O", 0.9074, 0.0806, 0.5502], ["Be", 0.907, 0.7695, 0.6949], ["O", 0.5577, 0.5496, 0.9155], ["Be", 0.1093, 0.5797, 0.6515], ["O", 0.0724, 0.3225, 0.8964], ["O", 0.5438, 0.9384, 0.8382], ["O", 0.0846, 0.1019, 0.4975], ["Be", 0.8496, 0.5102, 0.9323], ["Be", 0.5194, 0.1154, 0.7225], ["O", 0.9103, 0.7876, 0.6433], ["O", 0.8914, 0.8568, 0.9877], ["O", 0.4963, 0.2965, 0.6382], ["Be", 0.1465, 0.0237, 0.7797], ["O", 0.0133, 0.7923, 0.7246], ["Be", 0.9533, 0.9226, 0.8086], ["Be", 0.9251, 0.184, 0.826], ["Be", 0.9122, 0.5206, 0.6787], ["O", 0.3709, 0.6192, 0.8043], ["O", 0.5606, 0.1445, 0.8662], ["O", 0.6211, 0.1033, 0.9813], ["Be", 0.987, 0.8378, 0.8679], ["Be", 0.4151, 0.2702, 0.6775], ["Be", 0.9224, 0.0995, 0.6069], ["O", 0.4362, 0.9344, 0.9684], ["O", 0.8948, 0.5917, 0.8479], ["O", 0.968, 0.4781, 0.564], ["Be", 0.2739, 0.3667, 0.535], ["O", 0.8729, 0.9083, 0.4972], ["O", 0.4443, 0.4225, 0.9761], ["Be", 0.9678, 0.376, 0.916], ["Be", 0.4501, 0.917, 0.92], ["Be", 0.4409, 0.236, 0.7602], ["O", 0.5386, 0.5579, 0.5339], ["Be", 0.2784, 0.1163, 0.6444], ["Be", 0.4781, 0.3692, 0.8288], ["Be", 0.694, 0.3816, 0.5578], ["Be", 0.1488, 0.0306, 0.6983], ["Be", 0.0535, 0.2255, 0.8659], ["Be", 0.7181, 0.8286, 0.576], ["O", 0.7369, 0.0018, 0.8589], ["O", 0.5753, 0.9604, 0.9161], ["O", 0.2557, 0.1559, 0.6004], ["O", 0.3044, 0.265, 0.7567], ["Be", 0.2985, 0.1408, 0.5553], ["O", 0.6012, 0.0546, 0.6937], ["Be", 0.035, 0.7715, 0.6245], ["Be", 0.5346, 0.4627, 0.8834], ["O", 0.4535, 0.1432, 0.937], ["Be", 0.1598, 0.5192, 0.7708], ["O", 0.7972, 0.0856, 0.9374], ["O", 0.8154, 0.9244, 0.7936], ["O", 0.5135, 0.9379, 0.6309], ["Be", 0.9076, 0.0442, 0.685], ["O", 0.3126, 0.1971, 0.6785], ["Be", 0.5266, 0.0426, 0.956], ["O", 0.989, 0.2695, 0.5425], ["Be", 0.4987, 0.638, 0.8247], ["Be", 0.8384, 0.4694, 0.8493], ["Be", 0.0374, 0.3598, 0.8025], ["O", 0.6711, 0.7355, 0.5305], ["Be", 0.4949, 0.8639, 0.7559], ["O", 0.0205, 0.4836, 0.6535], ["O", 0.6484, 0.5628, 0.6429], ["Be", 0.4072, 0.615, 0.5952], ["O", 0.1319, 0.1146, 0.8753], ["Be", 0.6546, 0.8568, 0.9235], ["O", 0.9148, 0.6299, 0.7025], ["Be", 0.2988, 0.6718, 0.911], ["O", 0.8718, 0.0118, 0.6401], ["Be", 0.812, 0.3947, 0.783], ["O", 0.7069, 0.2506, 0.669], ["Be", 0.5021, 0.683, 0.9072], ["O", 0.9075, 0.2711, 0.9459], ["Be", 0.371, 0.5839, 0.7548], ["Be", 0.5762, 0.0033, 0.5949], ["O", 0.4858, 0.5565, 0.7365], ["Be", 0.837, 0.4897, 0.571], ["O", 0.9969, 0.7814, 0.8232], ["Be", 0.8829, 0.712, 0.82], ["O", 0.0983, 0.316, 0.6125], ["O", 0.8494, 0.4064, 0.8909], ["Be", 0.6619, 0.6285, 0.939], ["O", 0.5694, 0.3466, 0.5637], ["Be", 0.257, 0.4704, 0.9112], ["O", 0.821, 0.1084, 0.7117], ["O", 0.3589, 0.0401, 0.5381], ["O", 0.792, 0.3146, 0.7458], ["Be", 0.3389, 0.5284, 0.8385], ["O", 0.2449, 0.0188, 0.8122], ["O", 0.2138, 0.7923, 0.8029], ["O", 0.5071, 0.3398, 0.8798], ["O", 0.1461, 0.412, 0.7936], ["Be", 0.7748, 0.8863, 0.8387], ["O", 0.4604, 0.8627, 0.5199], ["O", 0.9625, 0.956, 0.8568], ["O", 0.2776, 0.348, 0.9062], ["O", 0.0389, 0.9639, 0.7773], ["O", 0.0045, 0.0629, 0.9328], ["O", 0.0535, 0.0985, 0.611], ["Be", 0.3231, 0.7357, 0.7861], ["Be", 0.0974, 0.3756, 0.6541], ["O", 0.0776, 0.6184, 0.7771], ["O", 0.1757, 0.3626, 0.6926], ["O", 0.6956, 0.6033, 0.725], ["Be", 0.4938, 0.4573, 0.7096], ["O", 0.6133, 0.1261, 0.5024], ["Be", 0.0068, 0.0551, 0.8823], ["Be", 0.2519, 0.6862, 0.6945], ["O", 0.9296, 0.1621, 0.8734], ["O", 0.2114, 0.5772, 0.6782], ["O", 0.6169, 0.8838, 0.7641], ["O", 0.7643, 0.3948, 0.6019], ["Be", 0.5327, 0.9518, 0.6781], ["Be", 0.4591, 0.8442, 0.8466], ["O", 0.7416, 0.505, 0.5395], ["O", 0.7765, 0.8825, 0.9238], ["Be", 0.3604, 0.8073, 0.7053], ["O", 0.852, 0.5831, 0.6129], ["O", 0.9777, 0.4901, 0.9413], ["Be", 0.985, 0.6752, 0.7437], ["O", 0.7725, 0.4386, 0.9612], ["O", 0.0646, 0.6514, 0.6159], ["O", 0.2065, 0.7632, 0.9094], ["O", 0.2002, 0.0689, 0.739], ["O", 0.4325, 0.4925, 0.6023], ["O", 0.5051, 0.241, 0.7128], ["Be", 0.3492, 0.9116, 0.5431], ["Be", 0.7817, 0.2861, 0.6282], ["O", 0.5258, 0.497, 0.8369], ["Be", 0.1331, 0.1964, 0.6051], ["Be", 0.5867, 0.2976, 0.6784], ["O", 0.11, 0.8691, 0.619], ["O", 0.2655, 0.2423, 0.5289], ["Be", 0.2377, 0.8727, 0.6356], ["O", 0.7508, 0.2576, 0.5379], ["O", 0.8611, 0.211, 0.6086], ["O", 0.5904, 0.1346, 0.5871], ["O", 0.2761, 0.4941, 0.7492], ["Be", 0.9807, 0.5548, 0.606], ["Be", 0.0927, 0.7469, 0.93], ["Be", 0.5461, 0.254, 0.5958], ["Be", 0.869, 0.2259, 0.5596], ["Be", 0.8228, 0.6673, 0.8793], ["O", 0.2128, 0.9788, 0.9345], ["Be", 0.8215, 0.1895, 0.7505], ["O", 0.8027, 0.4542, 0.6781], ["Be", 0.594, 0.6105, 0.7512], ["Be", 0.8878, 0.8374, 0.9407], ["O", 0.7825, 0.6209, 0.9205], ["O", 0.7981, 0.7687, 0.8509], ["O", 0.2948, 0.6402, 0.5724], ["O", 0.2996, 0.5625, 0.8822], ["Be", 0.9436, 0.5606, 0.8006], ["O", 0.3896, 0.4145, 0.6837], ["Be", 0.438, 0.1555, 0.889], ["O", 0.3305, 0.8555, 0.5981], ["Be", 0.6019, 0.0138, 0.8698], ["O", 0.4611, 0.8776, 0.7093], ["Be", 0.1321, 0.0837, 0.9291], ["Be", 0.5921, 0.973, 0.7968], ["Be", 0.0556, 0.3652, 0.5684], ["Be", 0.7551, 0.4984, 0.6315], ["O", 0.6416, 0.0881, 0.7926], ["O", 0.0247, 0.0014, 0.6975], ["O", 0.6282, 0.9174, 0.5644], ["Be", 0.1056, 0.9934, 0.6272], ["Be", 0.8005, 0.6688, 0.7338], ["O", 0.4872, 0.709, 0.6135], ["Be", 0.6781, 0.5248, 0.6884], ["O", 0.5118, 0.275, 0.7984], ["Be", 0.8197, 0.7038, 0.6236], ["O", 0.6807, 0.2633, 0.9252], ["O", 0.8417, 0.1476, 0.7953], ["Be", 0.2585, 0.8796, 0.9085], ["Be", 0.5264, 0.513, 0.962], ["O", 0.2692, 0.7967, 0.6731], ["O", 0.7378, 0.4515, 0.8164], ["Be", 0.7872, 0.9967, 0.9036], ["Be", 0.9098, 0.152, 0.9241], ["Be", 0.743, 0.8679, 0.755], ["Be", 0.5688, 0.1717, 0.8161], ["O", 0.3813, 0.4247, 0.5251], ["O", 0.3705, 0.896, 0.8841]]}, "definitions": "The barrier for holes is the channel's valence edge less the insulator's, and that for electrons is the insulator's conduction edge less the channel's. By our own rule, the glass's valence edge passes over one filled level for every 20 anions, which in oxides usually puts it 0.2 to 0.7 eV under the highest, and with nitrogen can put it further. Its conduction edge passes over up to as many empty levels that are spread over fewer than ten atoms.", "run_times": ["r²SCAN and HSE06 on the channel's crystal in our DFT code (8 atoms): 52 s on 16 vCPUs (AMD EPYC).", "melt, quench and vibrations of the glass with PET-MAD, 6 runs (152 atoms): 3,662 to 5,825 s each on 4 vCPUs (AMD EPYC).", "r²SCAN relaxation of the glass in our DFT code, 6 runs (152 atoms): 61 to 230 s each on 16 vCPUs (AMD EPYC, Intel Xeon).", "levels of the glass in our DFT code, once with HSE06 and twice with dielectric-dependent PBE0, 6 runs (152 atoms): 126 to 235 s each on 16 vCPUs (AMD EPYC, Intel Xeon).", "melt and quench of the insulator on the channel with PET-MAD, 10 runs (326 atoms): 836 to 2,962 s each on 16 vCPUs (AMD EPYC, Intel Xeon).", "r²SCAN relaxation of the stack in our DFT code, 10 runs (326 atoms): 229 to 848 s each on 16 vCPUs (AMD EPYC, Intel Xeon)."]}